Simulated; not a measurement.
{"formula": "ScSBr", "space_group": "Pmmn", "property": "electric field gradients and quadrupole couplings", "method": {"name": "r²SCAN+rVV10", "program": "dft", "known_error": "In our tests on 74 crystals, 83 quadrupole couplings of various elements lay typically 10% from the measured ones, and within 25% four times in five, though small ones can be far off."}, "notes": ["The gradients are for atoms at rest. Vzz is the tensor's principal value of largest size. A coupling is the size of eQVzz/h, for the isotope's tabulated quadrupole moment Q (Stone, IAEA, INDC(NDS)-0833, 2021).", "The remaining notes are on the crystal's structure and ground state.", "The gap in r²SCAN+rVV10 is typically 20 to 30% too narrow, by our tests."], "structure": {"origin_choice": 2, "cell": {"a": 3.755, "b": 5.094, "c": 7.941}, "sites": [["Sc", "2a", 0.25, 0.25, 0.1286], ["S", "2b", 0.25, 0.75, 0.093], ["Br", "2b", 0.25, 0.75, 0.6358]], "relaxed_in": "r²SCAN+rVV10", "starting_structure": "a calculated one, made by putting other elements into a structure from the Materials Project or the Crystallography Open Database and relaxing it with the learned potential PET-OMat"}, "values": {"sites": {"Sc": {"Vzz_1e21_V_per_m2": 0.45, "asymmetry": 0.69, "isotope": "45Sc", "quadrupole_coupling_size_MHz": 2.4, "highest_NQR_line_MHz": 0.488}, "S": {"Vzz_1e21_V_per_m2": 1.24, "asymmetry": 0.59, "isotope": "33S", "quadrupole_coupling_size_MHz": 2.07, "highest_NQR_line_MHz": 1.1}, "Br": {"Vzz_1e21_V_per_m2": -10.7, "asymmetry": 0.21, "Vzz_axis": "along b", "isotope": "79Br", "quadrupole_coupling_size_MHz": 79.9, "highest_NQR_line_MHz": 40.2}}}, "ground_state": {"method": "r²SCAN+rVV10", "program": "dft", "energy_above_hull_meV_per_atom": 0, "magnetic_order": "none"}, "notes_on_the_results": {"notes": ["By Löwdin's projections, Br's p orbital along the axis of Vzz holds 1.87 electrons, and the two across it 1.77 each on average. These counts move charge from anions to cations, so they compare only between sites with like neighbours, and to about 0.03 electron. In our tests an imbalance of under 0.2 electron followed the gradient poorly."]}, "run_times": {"this_property": ["r²SCAN+rVV10 single point with electric field gradients (6 atoms, 240 k-points): 12 s on 4 vCPUs (Intel Xeon).", "r²SCAN+rVV10 single point (6 atoms, 240 k-points): 15 s on 4 vCPUs (Intel Xeon).", "Together these used 1.8 vCPU-minutes."]}}